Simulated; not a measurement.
{"formula": "HfZrO4", "space_group": "I4_1md", "property": "band gap", "method": {"name": "HSE06, without phonons or spin–orbit coupling, but for the values that name the coupling", "program": "dft"}, "notes": ["The change that spin–orbit coupling makes to the gap is from HSE06 made self-consistent with it."], "structure": {"cell": {"a": 6.863, "c": 6.478}, "sites": [["Hf", "4a", 0, 0, 0], ["Zr", "4a", 0, 0, 0.5], ["O", "8b", 0, 0.1942, 0.7518], ["O", "8b", 0, 0.195, 0.2479]], "relaxed_in": "r²SCAN", "starting_structure": "a calculated one from the Alexandria database"}, "values": {"band_gap_eV": 5.44, "gap_type": "direct", "valence_top_at": "Γ", "conduction_bottom_at": "Γ", "least_direct_gap_eV": 5.44, "band_gap_with_spin_orbit_eV": 5.44, "least_direct_gap_with_spin_orbit_eV": 5.44}, "ground_state": {"method": "r²SCAN", "program": "dft", "energy_above_hull_meV_per_atom": 52, "band_gap_eV": 4.34, "band_gap_with_spin_orbit_eV": 4.34, "magnetic_order": "none"}, "notes_on_the_results": {"notes": ["The remaining notes are on the crystal's structure and ground state.", "Another structure of this formula, one from the Materials Project in space group I4_1md too but with its atoms arranged differently, lies 14 meV per atom below the crystal."], "on_the_method": {"known_error": "In our tests on crystals other than halides to which it gave 4 to 6 eV, HSE06 missed 14 measured band gaps by 0.4 eV on average, nearly always too narrow, and 28 edges of absorption by as much, either way."}}, "run_times": {"this_property": ["HSE06 single point with band energies (12 atoms, 32 k-points, bands at 1 k-point): 15 s on 16 vCPUs (AMD EPYC).", "HSE06 single point (12 atoms, 3×3×3 k-mesh): 9 s on 16 vCPUs (Intel Xeon).", "HSE06+SOC single point (12 atoms, 3×3×3 k-mesh): 70 s on 16 vCPUs (Intel Xeon).", "Together these used 25 vCPU-minutes."]}}